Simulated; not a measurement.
{"capacitor": "A film of tetragonal (P4mm) PbZr₀.₅Ti₀.₅O₃ (001), 17 cation planes thick, ending in (Zr,Ti)O₂, at the polar bulk's lattice, between Ir-ended IrAl(001) electrodes", "model": "It's a periodic stack at 0 K, which starts as one domain with abrupt, coherent interfaces, though the search may move their outermost anions. One slab of the electrode joins the film's top to the next image's bottom, which shorts the capacitor. The cell's area is 31.8 Å², each plane has 2 of the film's cations, and the electrodes are strained onto it. The alloy is one ordered arrangement, with the same composition in every layer, so its gap can differ from a random alloy's. All but three planes at each face of the film move sideways as one, so in its middle the octahedra can't tilt, nor the film polarise in its plane. Each electrode is centred on the fourfold axis of a simple perovskite's cell, and the stack is held to whatever symmetry it has.", "method": "Plane-wave PAW DFT in VASP 6.6.1 at 520 eV, with 3 irreducible k-points, Gaussian smearing of 0.15 eV and no spin. For each face the learned potential PET-MAD proposed structures, from the registries that keep a simple perovskite's fourfold axis, at one orientation of the electrode. The whole stack's atoms and its third cell vector were then relaxed in r²SCAN+rVV10, with PET-MAD proposing the steps. Every other method is a single point on that structure. A barrier is the distance from the Fermi level to the film's band edge, extrapolated to its outermost cations along the straight line of the electrostatic potential at its middle's atoms, whose slope is the field. In a polar (001) fluorite that line is fitted with a tail from each face, which falls to 31% a plane, so its field is the one that the middle would have without the faces' distortions. r²SCAN+rVV10's edges are those of a crystal that repeats the film's middle, on a Γ-centred mesh and without spin–orbit coupling. Each other method's edges are those, moved by its difference from r²SCAN+rVV10 in the bulk. r²SCAN+rVV10, PBEsol, LDA and RPBE, whose gaps are too small, are each self-consistent in the whole stack, as is TASK, whose gap is wider. The values with HSE06's edges keep r²SCAN+rVV10's potential and Fermi level in the stack. HSE06's shift of the bulk's edges is calculated with the PAW file Pb_d, and everything else with Pb_d_GW. The polarisation is the Berry phase of the crystal that repeats the middle, and the displacement field adds the electrons' response to the film's field, by PBEsol's optical permittivity. A layer's offset is null where it lacks a fifth or more of the bulk's anions. A contact is a pair within 1.2 times the sum of its covalent radii, and isn't a bond where anions lie between two metals.", "known_errors": "These ideal interfaces miss our marks against measured ones, which are rough, oxidised and full of defects. Our 52 barriers with HSE06's edges are a mean of 0.6 eV (28%) off, counting three that we couldn't calculate as wholly wrong, and their changes between electrodes 0.47 eV (94%), with 71% of signs right. In GaN the Fermi level always came out too near the valence band, by up to 1.2 eV. In our own tests, HSE06 in the whole stack differed from its edges alone by a mean of 0.15 eV, and by up to 0.7 (25%). An electrode twice as thick moved two stacks' barriers by up to 0.07 eV (3%), and Quantum ESPRESSO matched VASP's PBEsol barriers to a mean of 0.01 eV (under 1%). The barriers' changes on switching also miss our mark. Eight are a mean of 0.7 eV (130%) from measured ones, which is worse than guessing no change. SrRuO₃'s screening length on BaTiO₃ is 2.1 and 3.4 times two measured ones. An electrode twice as thick moved two stacks' changes by 0.05 eV (14 and 10%). Faces of nearly the same energy can have very different barriers, and the search can miss a lower one. Between HfO₂, Hf₀.₅Zr₀.₅O₂ and ZrO₂ on one electrode, beyond the usual shift between those films, 30% of the barriers differed by over 0.25 eV (14% of their mean), and the worst by 2.5 eV, which can reverse the change on switching. So such a difference may come from the face that was found, and not from the film or electrode.", "numerical_checks": "The relaxation took 7 DFT points, and left a largest force of 0.043 eV/Å. A single point with spin ended with no moment over 0.05 µB. A finer k-mesh moves PBEsol's barriers by up to 0.129 eV (5.4% of its gap), and the voltage across the film from -1.186 to -1.274 V (by 7%).", "doubts": ["The electrode is strained by up to 5.7%.", "Some of these results are doubtful; see the notes after them."], "the_film's_bulk": {"lattice": "stress-free", "atoms_in_its_cell": 10, "that_cell's_r²SCAN+rVV10_edges_A": [5.64, 5.64, 4.257], "angles_deg": [90.0, 90.0, 90.0], "gaps_eV": {"r²SCAN+rVV10": 2.8, "PBEsol": 2.39, "LDA": 2.34, "RPBE": 2.49, "TASK": 3.41, "HSE06": 3.51}, "the_polar_phase's_r²SCAN+rVV10_polarisation_across_the_film_uC_per_cm2": 84.5, "its_PBEsol_optical_permittivity": 6.25}, "the_electrodes": {"crystal": "CsCl-type IrAl", "face": "Ir-ended IrAl(001)", "r²SCAN+rVV10_bulk_a_b_c_A": [2.99, 2.99, 2.99], "principal_strains_to_fit_the_film_percent": [-5.7, -5.7], "atomic_planes": 7, "atoms_in_its_first_plane": {"Ir": 4}}, "on_switching": {"about": "The downward state is the upward one inverted. Each electrode keeps one registry in both polarities, but its bonding can change. The effective screening length is ε₀ times the barrier's change over the displacement field's, and is negative where that bonding outweighs the imperfect screening.", "either_electrode": {"electron_barrier_with_the_polarisation_pointing_away_less_towards_it_eV": {"the_methods_agree_in_sign": "yes", "PBEsol_on_a_finer_k-mesh": 1.27}}}, "polarised_upwards": {"outcome": "It stays polar, with 88% of the bulk's polarisation across its middle.", "between_the_outermost_cation_planes_A": 33.64, "barriers_at_the_bottom_and_top_eV": {"HSE06's edges on r²SCAN+rVV10's line-up": {"for_electrons": [1.45], "for_holes": [2.08, 3.46]}, "PBEsol": {"for_electrons": [0.93, -0.26], "for_holes": [1.49, 2.67]}, "RPBE": {"for_electrons": [0.97, -0.25], "for_holes": [1.54, 2.76]}, "TASK": {"for_electrons": [1.39, -0.19], "for_holes": [2.04, 3.62]}, "PBEsol_on_a_finer_k-mesh": {"for_electrons": [1.06, -0.22], "for_holes": [1.36, 2.63]}}, "r²SCAN+rVV10_in_the_middle": {"upward_polarisation_of_its_structure_at_no_field_uC_per_cm2": 74.8, "upward_displacement_field_uC_per_cm2": 72.5, "strain_across_the_film_percent": -0.9}, "r²SCAN+rVV10_cation_planes_from_the_bottom": {"height_A": [0.0, 2.25, 4.18, 6.49, 8.4, 10.71, 12.62, 14.93, 16.84, 19.15, 21.06, 23.37, 25.28, 27.59, 29.5, 31.77, 33.64], "cations'_offset_above_their_layer's_anions_A": [0.27, 0.38, 0.31, 0.41, 0.31, 0.41, 0.31, 0.41, 0.31, 0.42, 0.31, 0.42, 0.31, 0.42, 0.31, 0.37, 0.32], "that_offset_in_the_bulk_A": [0.36, 0.48, 0.36, 0.48, 0.36, 0.48, 0.36, 0.48, 0.36, 0.48, 0.36, 0.48, 0.36, 0.48, 0.36, 0.48, 0.36], "states_at_the_Fermi_level_per_eV_and_cation": [0.049, 0.0032, 0.0018, 0.00011, 5.5e-05, 4e-06, 3.1e-06, 2.7e-06, 2.1e-06, 2.9e-05, 5.8e-05, 0.00037, 0.0038, 0.0064, 0.17, 0.015, 0.23], "cations'_mean_Bader_charge_e": [2.38, 1.41, 2.46, 1.4, 2.46, 1.4, 2.46, 1.4, 2.46, 1.4, 2.46, 1.4, 2.46, 1.4, 2.46, 1.4, 2.17]}, "r²SCAN+rVV10_interfaces": {"bottom": {"outermost_cations_to_the_electrode's_first_plane_A": 2.35, "that_plane's_buckling_A": 0.0, "outermost_non-metals'_heights_beyond_those_cations_A": {"O": [0.27, 0.27, 0.27, 0.27]}, "contacts_from_the_film_to_the_electrode": [{"pair": "O–Ir", "per_nm2": 12.6, "shortest_and_mean_A": [2.07, 2.07]}, {"pair": "Zr–Ir", "per_nm2": 12.6, "shortest_and_mean_A": [3.03, 3.03]}, {"pair": "Ti–Ir", "per_nm2": 12.6, "shortest_and_mean_A": [3.13, 3.13]}], "Bader_charge_of_the_electrode's_nearer_half_e_per_nm2": 1.66, "outermost_non-metals'_mean_Bader_charges_e": {"O": -1.17}, "search": "Of 8 structures relaxed on PET-MAD, no other was distinct and low enough to try in DFT."}, "top": {"outermost_cations_to_the_electrode's_first_plane_A": 1.88, "that_plane's_buckling_A": 0.0, "outermost_non-metals'_heights_beyond_those_cations_A": {"O": [-0.32, -0.32, -0.32, -0.32]}, "contacts_from_the_film_to_the_electrode": [{"pair": "O–Ir", "per_nm2": 12.6, "shortest_and_mean_A": [2.2, 2.2]}, {"pair": "Ti–Ir", "per_nm2": 12.6, "shortest_and_mean_A": [2.72, 2.72]}, {"pair": "Zr–Ir", "per_nm2": 12.6, "shortest_and_mean_A": [2.76, 2.76]}, {"pair": "Zr–Al", "per_nm2": 3.1, "shortest_and_mean_A": [3.35, 3.35]}, {"pair": "Ti–Al", "per_nm2": 3.1, "shortest_and_mean_A": [3.37, 3.37]}], "Bader_charge_of_the_electrode's_nearer_half_e_per_nm2": -1.29, "outermost_non-metals'_mean_Bader_charges_e": {"O": -1.22}, "search": "Of 8 structures relaxed on PET-MAD, no other was distinct and low enough to try in DFT."}}, "r²SCAN+rVV10_structure": {"formula": "Ti9O52Zr9Pb16Ir16Al12", "cell_A": [[5.64, 0.0, 0.0], [0.0, 5.64, 0.0], [-2.82, 2.82, 47.068]], "only_these_atoms_are_printed": "those from 0.7 Å inside the outermost cations' planes to 3.7 Å outside", "atoms_x_y_z_A": "Ir 4.24 4.22 -2.35; Ir 4.24 1.42 -2.35; Ir 1.40 4.22 -2.35; Ir 1.40 1.42 -2.35; O 1.35 4.17 -0.27; O 1.35 1.47 -0.27; O 4.29 1.47 -0.27; O 4.29 4.17 -0.27; Zr 2.82 0.00 -0.08; Ti 0.00 2.82 0.08; O 1.36 4.18 33.32; O 1.36 1.46 33.32; O 4.28 1.46 33.32; O 4.28 4.18 33.32; Zr 2.82 0.00 33.63; Ti 0.00 2.82 33.65; Ir 1.40 1.42 35.52; Ir 1.40 4.22 35.52; Ir 4.24 1.42 35.52; Ir 4.24 4.22 35.52; Al 2.82 2.82 36.95; Al 0.00 0.00 36.95; Al 2.82 0.00 36.98; Al 0.00 2.82 37.02"}}, "notes_on_the_results": {"doubts": ["In this stack, a finer k-mesh moves PBEsol's barriers by up to 0.129 eV (5.4% of its gap), and the voltage across the film from -1.186 to -1.274 V (by 7%).", "In this stack, in r²SCAN+rVV10 a band edge at a face is past the Fermi level, so carriers have spilled into the film. "]}, "run_times": ["r²SCAN+rVV10 relaxation of the film's bulk crystal in VASP (10 atoms): 1,257 s on 32 vCPUs (AMD EPYC).", "r²SCAN+rVV10, PBEsol, LDA, RPBE, TASK band edges of the film's bulk crystal in VASP (10 atoms): 85 s on 32 vCPUs (Intel Xeon).", "r²SCAN+rVV10, HSE06 band edges of the film's bulk crystal in VASP (10 atoms): 693 s on 32 vCPUs (Intel Xeon).", "r²SCAN+rVV10 Berry phases and PBEsol optical permittivity of the film's bulk crystal in VASP (10 atoms): 936 s on 32 vCPUs (AMD EPYC).", "r²SCAN+rVV10 relaxation of an electrode's bulk crystal in VASP (2 atoms): 121 s on 16 vCPUs (AMD EPYC).", "search for an interface's structure with the learned potential PET-MAD, 2 runs (64 atoms): 28 to 45 s each on 8 vCPUs (AMD EPYC).", "first relaxation of a capacitor with the learned potential PET-MAD (114 atoms): 13 s on 8 vCPUs (AMD EPYC).", "r²SCAN+rVV10 relaxation of a capacitor in VASP, with steps from PET-MAD (114 atoms): 3,808 s on 32 vCPUs (AMD EPYC).", "r²SCAN+rVV10 single point of a capacitor in VASP, with Bader charges by critic2 (114 atoms): 1,039 s on 32 vCPUs (AMD EPYC).", "PBEsol, LDA, RPBE single points of a capacitor in VASP (114 atoms): 952 s on 32 vCPUs (AMD EPYC).", "PBEsol single point of a capacitor in VASP (114 atoms): 827 s on 32 vCPUs (Intel Xeon).", "r²SCAN+rVV10 single point of a capacitor with spin in VASP (114 atoms): 2,283 s on 32 vCPUs (AMD EPYC).", "TASK single point of a capacitor in VASP (114 atoms): 983 s on 32 vCPUs (AMD EPYC).", "r²SCAN+rVV10 band edges and Berry phase of a crystal that repeats the film's middle in VASP (10 atoms): 131 s on 32 vCPUs (AMD EPYC)."]}